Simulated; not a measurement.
{"formula": "Ca8Bi5Sb", "space_group": "I-4", "property": "orbital make-up of the electronic states", "method": {"name": "r²SCAN+rVV10, with Löwdin's projections of the states", "program": "our DFT code", "known_error": "In our tests on 61 crystals, our DFT code and VASP agreed within 0.05 eV on a centre and 1 point on a share nine times in ten, but another choice of orbitals often changes a share by 10 to 60% of itself, and typically moves a centre by 0.1 eV, or by 0.3 for an early metal's d and 0.7 for a metal's p."}, "notes": ["Our DFT code projects the states on free atoms' orbitals, made orthogonal by Löwdin's method, and our own script averages over energy, so counts and shares are approximate.", "A shell's centre is the mean energy of the middle 80% of its filled states, over all its element's atoms, and its marks are the means around their 10% and 90% points. Its count includes its share of the bonds, so a formally empty shell has one too.", "Energies are from the Fermi level, and states are counted down to −17 eV. A shell may have gaps between its marks, so its centre is a mean and needn't be a level. Weight in a distant band can pull a mark far out, and the centre too.", "Densities of states are of both spins, and are converged to about 5%, except beside narrow peaks and in dips. Those at the Fermi level are averaged over about 0.1 eV, so beside a steep edge they take in its tail.", "The rest of the states lies in shells that aren't named, such as most elements' outer s, or in no orbital, as between the atoms. Most metals' empty p shells aren't projected on, so their neighbours' counts and shares take in part of that weight.", "The empty d shell of Ca is projected on for the shares, and not for the counts.", "The d shell of Ca is wide enough to take in part of the neighbours' states, so its weight at the Fermi level can be too high.", "These states are calculated without spin–orbit coupling, which would split Bi 6p and Sb 5p."], "caution": "The crystal's structure or ground state is in some doubt; see the notes after the results.", "structure": {"cell": {"a": 9.559, "c": 9.58}, "sites": [["Ca", "8g", 0.0733, 0.18, 0.302], ["Ca", "8g", 0.074, 0.3265, 0.9534], ["Bi", "2a", 0, 0, 0], ["Bi", "8g", 0.1238, 0.2509, 0.6277], ["Sb", "2c", 0, 0.5, 0.25]], "relaxed_in": "r²SCAN+rVV10", "starting_structure": "a calculated one from the Alexandria database"}, "values": {"filled_shells": {"Bi 6s": {"electrons_per_atom": 1.8, "centre_eV": -9.98, "lower_mark_eV": -10.3, "upper_mark_eV": -9.2}, "Bi 6p": {"electrons_per_atom": 4.7, "centre_eV": -1.35, "lower_mark_eV": -2.7, "upper_mark_eV": -0.3}, "Sb 5s": {"electrons_per_atom": 1.8, "centre_eV": -8.38, "lower_mark_eV": -8.4, "upper_mark_eV": -7.3}, "Sb 5p": {"electrons_per_atom": 4.8, "centre_eV": -1.42, "lower_mark_eV": -2.7, "upper_mark_eV": -0.4}}, "states_at_the_fermi_level_per_eV_per_atom": 0.68, "mean_states_per_eV_per_atom_in_ranges_from_the_fermi_level": {"−1.5 to 0 eV": 0.9, "−0.3 to 0 eV": 0.69, "0 to 0.3 eV": 0.39, "0 to 1.5 eV": 0.095}, "shares_at_the_fermi_level_percent": {"Bi 6p": 63, "Ca 3d": 26, "Sb 5p": 8, "the rest": 3}, "states_at_the_fermi_level_per_eV_per_atom_of_its_element": {"Ca 3d": 0.31, "Bi 6s": 0.005, "Bi 6p": 1.21, "Sb 5s": 0.006, "Sb 5p": 0.73}}, "ground_state": {"method": "r²SCAN+rVV10", "program": "our DFT code", "energy_above_hull_meV_per_atom": 5, "magnetic_order": "none"}, "notes_on_the_results": {"notes": ["Within 1.5 eV of the Fermi level the density of states, per eV and atom and averaged over about 0.1 eV, is highest (1.25) at −0.45 eV. It stays above half of that from −0.97 to −0.23 eV. Within 1.5 eV of the Fermi level it is lowest (0.000) at +1.30 eV.", "The remaining notes are on the crystal's structure and ground state.", "The ground state's Fermi level lies about 0.7 eV below a gap of about 1.3 eV, with 2 holes between them for every 14 atoms.", "Spin–orbit coupling takes the ground state's density of states at the Fermi level from 0.68 to 0.39 per eV per atom. So large a change may come from a sharp peak, and is then unreliable."]}, "run_times": {"this_property": ["Our DFT code, r²SCAN+rVV10 single point with density of states, 2 runs (14 atoms, 6×6×6 k-mesh, 10×10×10 k-mesh for the density of states): 1.8 min each on 16 vCPUs (AMD EPYC).", "Of these, the runs added for the analysis of the shells (methods run: r²SCAN+rVV10) used 29 vCPU-minutes.", "Of these, the runs added for the analysis of the Fermi level (methods run: r²SCAN+rVV10) used 29 vCPU-minutes.", "A calculation may also rest on runs that weren't added for it."]}}